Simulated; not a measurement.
{"formula": "Sc6SnBi2Te3", "space_group": "C2/m", "property": "electric field gradients and quadrupole couplings", "method": {"name": "r²SCAN+rVV10", "program": "dft", "known_error": "In our tests on 74 crystals, 83 quadrupole couplings of various elements lay typically 10% from the measured ones, and within 25% four times in five, though small ones can be far off."}, "notes": ["Spin–orbit coupling is left out, which can move the gradients at and beside Sn, Bi and Te. In our tests it moved some heavy elements' by next to nothing, and Bi's in Bi₂Se₃ by over half."], "caution": "Some of these results are doubtful; see the notes after them.", "structure": {"cell": {"a": 18.222, "b": 4.175, "c": 8.373, "beta": 103.36}, "sites": [["Sc", "4i", 0.1613, 0, 0.0817], ["Sc", "4i", 0.1671, 0, 0.5814], ["Sc", "4i", 0.4997, 0, 0.238], ["Sn", "2a", 0, 0, 0], ["Bi", "4i", 0.3335, 0, 0.6667], ["Te", "2c", 0, 0, 0.5], ["Te", "4i", 0.3316, 0, 0.1665]], "relaxed_in": "r²SCAN+rVV10", "starting_structure": "a calculated one from the Alexandria database"}, "values": {"sites": null}, "ground_state": {"method": "r²SCAN+rVV10", "program": "dft", "energy_above_hull_meV_per_atom": 30, "magnetic_order": "none"}, "notes_on_the_results": {"notes": ["The gradients are for atoms at rest. Vzz is the tensor's principal value of largest size, in 10²¹ V/m², and η its asymmetry. C_Q is the size of eQVzz/h, for ²⁰⁹Bi, which has spin 9/2 and Q = −422 mb (arXiv:2503.19488). A site's number counts its element's sites in the structure's order. None is given as a value, since a gradient at Bi didn't settle.", "The gradient at Bi didn't settle, since its Vzz of about +0.58 changes by 0.15 on a coarser mesh of k-points.", "Vzz at other sites: Sc1 −0.85, Sc2 −0.06 (with η = 0.91, so of unsure sign), Sc3 +0.72, Sn −0.87, Te1 −1.49, Te2 −1.11.", "At another element's site that isn't called unsure, a coarser mesh of k-points may change the gradient by up to a quarter, or by 0.04 × 10²¹ V/m² where it is small."]}, "run_times": {"this_property": ["r²SCAN+rVV10 single point with electric field gradients, 2 runs (12 atoms, 800 eV cutoff): 42 s (288 k-points) and 89 s (600 k-points) on 16 vCPUs (AMD EPYC)."]}}